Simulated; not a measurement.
{"formula": "V8Al4C3N", "space_group": "P-3m1", "property": "Bader charges", "method": {"name": "r²SCAN, with Bader's analysis of the density", "program": "our DFT code", "known_error": "In our tests on over 100 crystals, our DFT code's and VASP's mean charges of an element differed by 0.01 e in the median, and by about 0.3 e at most, in perchlorates, where our DFT code's match a calculation with all the electrons."}, "notes": ["Sites are numbered by element in the order of the structure's list, and are given only where an element's atoms differ by 0.05 e or more.", "A Bader charge is not an oxidation state: in a salt it's usually smaller, and in an alloy it also counts how the atoms share the space.", "Our own script averages the atoms' charges, and gives any maximum of the density on a bond between two like atoms of a non-metal or metalloid to those atoms.", "Electrons between the atoms, as in an electride, count as an atom's unless the density has a maximum there."], "values": {"mean_charges_e": {"V": 1.01, "Al": -0.28, "C": -1.76, "N": -1.71}, "charges_of_unlike_sites_e": {"V1": 1.03, "V2": 1.03, "V3": 0.96, "V4": 1.04}, "mean_basin_volumes_Å3": {"V": 10.3, "Al": 16.4, "C": 10.3, "N": 9.5}}, "structure": {"cell": {"a": 2.876, "c": 26.221}, "sites": [["V", "2d", "1/3", "2/3", 0.043], ["V", "2d", "1/3", "2/3", 0.2076], ["V", "2d", "1/3", "2/3", 0.5422], ["V", "2d", "1/3", "2/3", 0.7064], ["Al", "2d", "1/3", "2/3", 0.3759], ["Al", "2d", "1/3", "2/3", 0.8747], ["C", "1a", 0, 0, 0], ["C", "2c", 0, 0, 0.2506], ["N", "1b", 0, 0, 0.5]], "relaxed_in": "r²SCAN", "starting_structure": "a calculated one, made by putting other elements into a structure from the Materials Project or the Crystallography Open Database and relaxing it with the learned potential PET-OMat"}, "ground_state": {"method": "r²SCAN", "program": "our DFT code", "energy_above_hull_meV_per_atom": 10, "magnetic_order": "none"}, "run_times": {"this_property": ["Our DFT code, r²SCAN single point with Bader charges (16 atoms, 578 k-points): 16 s on 16 vCPUs (AMD EPYC)."]}}